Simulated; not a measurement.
{"formula": "Mg2SiO4", "space_group": "Imma", "property": "elastic stiffness", "method": {"name": "r²SCAN, from the stresses under strains of about 1% with the atoms relaxed, at 0 K", "program": "dft", "known_error": "In our tests of r²SCAN on semiconductors and insulators without moments, the bulk modulus was typically 6% from the measured one (167 crystals), and the shear modulus 4%, mostly too high (57)."}, "notes": ["The constants are the independent ones, in Voigt's notation, with x along a and y in the plane of a and b.", "The first three moduli are a polycrystal's, as Hill's means of Reuss's and Voigt's bounds, and they give the sound speeds and the Debye temperature. The hydrostatic bulk modulus is a single crystal's, in the limit of zero pressure. The minimum conductivity is Cahill's estimate of what vibrations alone would carry in the same solid fully disordered, at high temperature, and isn't the crystal's.", "An elastically stable crystal can still have unstable vibrations.", "The remaining notes are on the crystal's structure and ground state.", "The measured crystal that matches it was made under high pressure, and may be only metastable at normal pressure.", "A real form can lie above another if it is made at high pressure or temperature. DFT can also misrank two forms, as r²SCAN puts rutile above anatase, and hcp Co above bcc.", "The gap in r²SCAN is typically 20 to 30% too narrow, by our tests."], "values": {"bulk_modulus_GPa": 172, "shear_modulus_GPa": 115, "young_modulus_GPa": 282, "poisson_ratio": 0.23, "elastically_stable": true, "elastic_constants_GPa": {"C11": 371, "C12": 72.0, "C13": 98.9, "C22": 371, "C23": 101, "C33": 272, "C44": 111, "C55": 123, "C66": 102}, "density_g_per_cm3": 3.47, "hydrostatic_bulk_modulus_GPa": 171, "bulk_modulus_bounds_GPa": [171, 173], "shear_modulus_bounds_GPa": [114, 117], "universal_anisotropy_index": 0.14, "bulk_over_shear_modulus": 1.49, "young_moduli_along_x_y_z_GPa": [331, 330, 227], "linear_compressibilities_along_x_y_z_per_TPa": [1.72, 1.7, 2.42], "longitudinal_sound_speed_km_per_s": 9.68, "transverse_sound_speed_km_per_s": 5.76, "mean_sound_speed_km_per_s": 6.37, "debye_temperature_K": 893, "minimum_lattice_thermal_conductivity_W_per_m_K": 2.6}, "measured": ["The measured bulk modulus is 170.2 GPa, at room temperature, by resonant ultrasound spectroscopy, on a sintered polycrystal (Isaak et al., Physics of the Earth and Planetary Interiors, 2007).", "The measured isotropic shear modulus is 113.9 GPa, at room temperature, by resonant ultrasound spectroscopy, on a sintered polycrystal (Isaak et al., Physics of the Earth and Planetary Interiors, 2007).", "The measured longitudinal speed of sound is 9.65 km/s, from the elastic constants, on a single crystal (quoted by Mao et al., Earth and Planetary Science Letters, 2008).", "The measured transverse speed of sound is 5.75 km/s, from the elastic constants, on a single crystal (quoted by Mao et al., Earth and Planetary Science Letters, 2008).", "The measured elastic constants are C₁₁ = 370.5 GPa, C₁₂ = 65.6 ± 4.5 GPa, C₁₃ = 95.2 ± 5.2 GPa, C₃₃ = 272.4 GPa, C₄₄ = 111.2 GPa and C₆₆ = 103.1 GPa, at room temperature, by Brillouin spectroscopy, on a single crystal (quoted by Buchen, thesis, 2018). In this crystal's measurements the axes have been renamed where needed, so that a, b and c should be those of about 5.70, 11.44 and 8.26 Å. The papers and the calculated cell may name them otherwise.", "Crystals usually soften as they warm, so a modulus that is measured at room temperature tends to lie below the true one at 0 K.", "Measured: Debye temperature 888 K (β, from elastic constants, from room-temperature mean sound velocity).", "Measured: Debye temperature 888 K (β-phase, 298 K, from elastic constants, from room-temperature elastic moduli).", "Measured on Mg2SiO4 (orthorhombic, Pnma): Poisson's ratio 0.239 (293 K, polycrystal average from single-crystal data).", "Measured on Mg2SiO4 (orthorhombic, Pnma): Poisson's ratio 0.239 (polycrystal, 293 K, isotropic average from single-crystal data).", "Measured on Mg2SiO4 (Pnma): Poisson's ratio 0.242 (296 K, quoted from Chung).", "Measured on Mg2SiO4 (Pnma): Young's modulus 198 GPa (296 K, from the bulk modulus and Poisson's ratio measured by Chung).", "Measured on Mg2SiO4 (orthorhombic, Pnma): Young's modulus 201 GPa (polycrystal, 293 K).", "Measured: bulk modulus 174 GPa (Brillouin scattering).", "Measured: bulk modulus 174 GPa (β-spinel, 300 K).", "Measured: bulk modulus 170.3 GPa (wadsleyite, polycrystal, 300 K, adiabatic, anhydrous, ultrasonic interferometry).", "Measured: density 3.474 g/cm³ (wadsleyite (beta), anhydrous).", "Measured: density 3.47 g/cm³ (wadsleyite).", "Measured: longitudinal speed of sound 9.69 km/s (single crystal, VRH average of single-crystal elastic constants).", "Measured: longitudinal speed of sound 9.55 km/s (β, polycrystal, 298 K, ultrasonic).", "Measured on Mg2SiO4 (Pnma): mean speed of sound 5.553 km/s (measured elastic constants).", "Measured: shear modulus 111.3 GPa (wadsleyite, polycrystal, 300 K, anhydrous, ultrasonic interferometry).", "Measured: shear modulus 114 GPa (wadsleyite).", "Measured: transverse speed of sound 5.73 km/s (β-phase, 298 K, isotropic average from elastic moduli).", "Measured: transverse speed of sound 5.6 km/s (β, polycrystal, 298 K, ultrasonic).", "Measured: transverse speed of sound 5.73 km/s (single crystal, VRH average of single-crystal elastic constants)."], "structure": {"cell": {"a": 5.701, "b": 11.438, "c": 8.249}, "sites": [["Mg", "4a", 0, 0, 0], ["Mg", "4e", 0, 0.25, 0.029], ["Mg", "8g", 0.25, 0.6276, 0.25], ["Si", "8h", 0, 0.1198, 0.3831], ["O", "4e", 0, 0.25, 0.2829], ["O", "4e", 0, 0.25, 0.7826], ["O", "8h", 0, 0.0098, 0.2553], ["O", "16j", 0.239, 0.1227, 0.4926]], "relaxed_in": "r²SCAN", "starting_structure": "a measured one from the Crystallography Open Database"}, "ground_state": {"method": "r²SCAN", "program": "dft", "energy_above_hull_meV_per_atom": 38, "magnetic_order": "none"}, "notes_on_the_results": {"notes": ["The remaining notes are on the crystal's structure and ground state.", "The crystal lies 38 meV per atom above another structure of this formula, a measured one (COD 9014297) in space group Pnma."]}, "run_times": {"this_property": ["r²SCAN relaxation in a fixed cell for the elastic constants, 6 runs (28 atoms, 72 k-points): from 35 s (5 steps) to 56 s (6 steps) on 16 vCPUs, summing to 4.2 min."]}}